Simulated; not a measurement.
{"fragment": "cyclo[C(CO)CHCHCHCH]", "formula": "C6H4O", "face": "Rh(100)", "about": "Part of a network of reactions for the thermal atomic layer deposition of Rh on itself. The slab was cut from the crystal at rev-vdW-DF2's lattice (a = 3.811 Å), and is 7.6 Å thick, with its lowest 60% of atoms held. In rev-vdW-DF2 its surface energy is 14% above that of the lowest face that was tried, (111). In rev-vdW-DF2's tests of this slab with Cl, CO and an adatom, a finer k-mesh than the energies' moved an energy of adsorption by up to 0.01 eV (0.6%), a wider cell (where the site was the same) by 0.007 eV (0.4%), and more held layers by 0.02 eV (1.1%), where the percentages are of those energies' mean size.", "method": "Plane-wave PAW DFT. rev-vdW-DF2 made the structures and vibrations, from starts that learned potentials proposed, and r²SCAN+rVV10, optB88-vdW and RPBE are single points on those structures. optB88-vdW is close kin to rev-vdW-DF2, so their agreement shows little, and RPBE has no dispersion, so it binds large fragments too weakly. A star marks what is adsorbed. Each fragment is alone in its cell on a clean face, where a film that grows is crowded and rough. Energies are electronic, with no zero-point energy unless they say so. The slab is Rh80, with its lowest 48 atoms held, in a cell of 1.16 nm² by 22.5 Å, with a dipole correction. Its k-mesh is 2×2 shifted for structures and 3×3 for energies, which are extrapolated from a Gaussian smearing of 0.2 eV. Each energy had a search for lower electronic states. rev-vdW-DF2's also tested for a magnet, and the other methods have spin only where it found one. Free molecules and solids were relaxed in rev-vdW-DF2 too, in cells and meshes of their own, and each method has one cutoff for them and the slab. Atoms count as bonded within 1.22 times the sum of their covalent radii plus 0.1 Å, and hollows of different stacking aren't told apart. Wavenumbers are with the slab held still, so by the reduced mass the stretch of a bond to one of its atoms is too low, by up to about half where that atom is much the lighter.", "search": "The learned potential PET-MAD relaxed 112 starts, which were made by docking it at random sites. It then tried 96 changes to the lowest. Another learned potential relaxed 144 more starts. DFT relaxed 5 of the proposed structures.", "known_errors": ["Against 9 binding energies of H, O and small molecules on Ru, Rh and Ir, derived from measurements, the mean absolute error was 0.33 eV (29% of the mean size) in rev-vdW-DF2, 0.49 (43%) in r²SCAN+rVV10, 0.33 (29%) in optB88-vdW and 0.29 (25%) in RPBE. In rev-vdW-DF2, all of them were too strong. RPBE's error is mostly that of NH₃ and two alkanes, which it binds too weakly or not at all. In rev-vdW-DF2, 7 differences between them of over 0.2 eV (0.61 on average) were 25% off, and 100% had the right sign. So rev-vdW-DF2 missed our pass mark (0.2 eV and 25%, with differences under 50% off and 85% right in sign). Trends between faces are barely tested. No measured case had a halogen, a precursor or a large ligand, or was on Mo or a compound.", "A random 75 early fragments were searched again, about three times as hard and from another seed. In rev-vdW-DF2 that found a state over 0.1 eV lower (3% of a mean formation energy) in 6 of them, by at most 0.8 eV. The larger ones among them had had about 50 to 65 starts on PET-MAD, where later ones have 112."], "first_starts_that_became_something_else_on_PET-MAD": {"cyclo[C(CO)CHCCHCH]* + H*": 4, "cyclo[C(CO)CCHCHCH]* + H*": 1, "cyclo[C(C)CHCHCHCH]* + O*": 1}, "adsorption_energy_eV": {"reaction": "cyclo[C(CO)CHCHCHCH](g) → cyclo[C(CO)CHCHCHCH]*", "rev-vdW-DF2": -3.92, "r²SCAN+rVV10": -4.42, "optB88-vdW": -3.79, "RPBE": -2.25, "range": "2.17 eV, 60% of their mean size (0.63 eV without RPBE)", "signs": "agree"}, "formation_energy_eV": {"reaction": "H2O(g) + 6 CH4(g) → cyclo[C(CO)CHCHCHCH]* + 11 H2(g)", "rev-vdW-DF2": 5.25, "r²SCAN+rVV10": 5.92, "optB88-vdW": 5.28, "RPBE": 7.53, "range": "2.28 eV, 38% of their mean size (0.67 eV without RPBE)", "signs": "agree"}, "desorption": {"about": "Whole, by detailed balance with an ideal gas, assuming that every collision sticks with no barrier, on 15 sites a nm². It may react sooner. The adsorbate's atoms vibrate harmonically on a rigid slab, with imaginary modes and those under 50 cm⁻¹ raised to that, which understates the entropy of what is loosely bound.", "°C": [200, 300, 400], "rev-vdW-DF2_zero_point_change_on_adsorbing_eV": -0.02, "free_energy_of_adsorption_at_10_Pa_eV": {"rev-vdW-DF2": [-2.53, -2.24, -1.95], "r²SCAN+rVV10": [-3.03, -2.74, -2.45], "optB88-vdW": [-2.4, -2.11, -1.82], "RPBE": [-0.86, -0.56, -0.28]}, "log10_rate_constant_per_s": {"rev-vdW-DF2": [-23.1, -15.8, -10.8], "r²SCAN+rVV10": [-28.4, -20.2, -14.5], "optB88-vdW": [-21.6, -14.6, -9.8], "RPBE": [-5.2, -1.1, 1.8], "range": [23.2, 19.1, 16.3], "range_without_RPBE": [6.8, 5.6, 4.7]}}, "in_rev-vdW-DF2": {"bonded": "C to 1 Rh (×6)", "bonds_to_the_slab_Å": {"C2–Rh(s)": [1.95], "C3–Rh(s)": [2.19], "C4–Rh(s)": [2.13], "C6–Rh(s)": [2.23], "C8–Rh(s)": [2.23], "C10–Rh(s)": [2.13]}, "own_bonds_Å": {"O1–C2": 1.2, "C2–C3": 1.46, "C3–C4": 1.47, "C4–C6": 1.47, "C6–C8": 1.43, "C3–C10": 1.47, "C8–C10": 1.47}, "bader_charge_e": -0.26, "bader_charges_e": {"O1": -1.06, "C2": 0.91, "C3": -0.06, "C4": -0.08, "C6": -0.08, "C8": -0.08, "C10": -0.08}, "work_function_eV": {"clean": 5.37, "with_it": 4.97}, "d_band_centre_of_the_bonded_atoms_when_clean_eV": -1.69, "largest_move_of_a_slab_atom_Å": 0.2, "wavenumbers_cm-1": "49 99 106 187 231 310 359 368 490 501 567 579 612 749 762 762 796 855 871 957 957 1033 1089 1134 1226 1283 1299 1342 1778 3027 3027 3093 3105", "poses_and_their_eV_above_it_on_the_structures_mesh": [["C to 1 Rh (×6)", 0.0], ["O to 1 Rh; C to 2 Rh (×2); C to 1 Rh (×4)", 0.12], ["C to 1 Rh (×6)", 0.18]], "structure_Å": "O1 0.00 0.00 2.93; C2 0.63 -0.62 2.12; C3 1.66 -1.65 2.04; C4 3.11 -1.39 2.07; H5 3.51 -0.52 2.60; C6 3.74 -2.71 2.17; H7 4.76 -2.85 2.55; C8 2.73 -3.73 2.17; H9 2.87 -4.74 2.55; C10 1.41 -3.10 2.07; H11 0.54 -3.50 2.60; Rh(s) 0.83 -0.82 0.19; Rh(s) 3.57 -0.88 0.05; Rh(s) 3.62 -3.61 0.13; Rh(s) 0.89 -3.56 0.05"}, "run_times": ["a search for a fragment's poses with the learned potential PET-MAD (91 atoms): 855 s on 16 vCPUs (AMD EPYC).", "relaxations with a learned potential, and not DFT (91 atoms): 29 s on one shared H100.", "rev-vdW-DF2 relaxation of a slab, 6 runs (80 to 91 atoms): 67 to 313 s each on 16 vCPUs (AMD EPYC, Intel Xeon).", "rev-vdW-DF2 single point on a slab, with a search for lower electronic states, 3 runs (80 to 91 atoms): 26 to 531 s each on 16 vCPUs (AMD EPYC, Intel Xeon).", "r²SCAN+rVV10 single point on a slab, with a search for lower electronic states, 2 runs (80 to 91 atoms): 192 to 309 s each on 16 vCPUs (AMD EPYC, Intel Xeon).", "optB88-vdW single point on a slab, with a search for lower electronic states, 2 runs (80 to 91 atoms): 55 to 98 s each on 16 vCPUs (AMD EPYC, Intel Xeon).", "RPBE single point on a slab, with a search for lower electronic states, 2 runs (80 to 91 atoms): 41 to 67 s each on 16 vCPUs (AMD EPYC, Intel Xeon).", "rev-vdW-DF2 force constants of an adsorbate by finite differences in the DFT code, 2 runs (91 atoms): 553 to 1,243 s each on 16 vCPUs (AMD EPYC)."]}